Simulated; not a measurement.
{"formula": "La2Cu(SeO3)4", "space_group": "P2_1/c", "property": "refractive index and optical absorption", "method": {"name": "r²SCAN by independent particles, moved to HSE06's gap, without excitons, local fields, phonons or spin–orbit coupling", "program": "dft", "known_error": "We have no test on magnets, and in our tests on 54 other crystals with direct gaps over 1.2 eV, it missed the refractive index measured below the gap by 3% on average."}, "notes": ["The onsets share the error of HSE06's gap. In our tests on nine magnetic oxides of copper, HSE06's gap was always wider than the measured one, by 1.4 eV on average.", "Coordinates of k are in the reciprocal axes of the conventional cell.", "The remaining notes are on the crystal's structure and ground state.", "r²SCAN can choose the wrong magnetic order, or give one to a crystal that really has none."], "caution": "Some of these results are doubtful; see the notes after them.", "structure": {"cell": {"a": 10.627, "b": 7.147, "c": 8.433, "beta": 110.67}, "sites": [["La", "4e", 0.4158, 0.1684, 0.2631], ["Cu", "2a", 0, 0, 0], ["Se", "4e", 0.1275, 0.171, 0.3711], ["Se", "4e", 0.311, 0.6805, 0.368], ["O", "4e", 0.056, 0.1129, 0.8303], ["O", "4e", 0.1433, 0.1281, 0.1768], ["O", "4e", 0.2934, 0.2168, 0.4696], ["O", "4e", 0.3471, 0.6152, 0.571], ["O", "4e", 0.3805, 0.5137, 0.2797], ["O", "4e", 0.4384, 0.6555, 0.9069]], "relaxed_in": "r²SCAN", "starting_structure": "a calculated one from the Materials Project"}, "values": {"refractive_index_at_long_wavelengths": 1.8, "electronic_permittivity": 3.25, "refractive_index_at_589_nm": 1.83, "refractive_index_at_589_nm_by_polarisation": {"perpendicular to the bc plane": 1.79, "along b": 1.82, "along c": 1.88}, "birefringence_at_long_wavelengths": 0.076, "birefringence_at_589_nm": 0.082, "abbe_number": 45, "onset_of_direct_absorption_at_1_per_μm_eV": 4.16, "onset_above_band_gap_eV": 0.01, "onset_of_direct_absorption_at_10_per_μm_eV": 6.19, "direct_absorption_at_589_nm_per_μm": 0, "efficiency_of_an_ideal_solar_cell_0.5_μm_thick_by_direct_absorption_percent": 0.0}, "ground_state": {"method": "r²SCAN", "program": "dft", "energy_above_hull_meV_per_atom": 0, "magnetic_order": "antiferromagnetic"}, "notes_on_the_results": {"notes": ["Every transition is moved up by 2.27 eV, which makes the least direct gap 4.16 eV, as in HSE06. That is also its band gap, to within 0.02 eV.", "The transition across r²SCAN's least direct gap, at a point near k = (0.33, 0.33, −0.33), is weak: its Kane energy 2|p|²/m is 0.01 eV, as a mean over polarisations. No transition at that point up to 3.0 eV higher has a mean Kane energy of 1 eV.", "Some polarisation reaches 1 per μm at 4.16 eV, but from 4.26 to 4.71 eV none does, and only at 4.82 eV do they all. The first polarisation lies at 3° from c and the last at 15° from a, 57° apart. In between, the strongest absorption falls back to 0.00 per μm, at 4.38 eV.", "Up to 11 eV, the mean ε₂, smoothed, has peaks of 0.71 at 6.4 eV and 3.6 at 8.8 eV.", "The shift exceeds the gap that it corrects, so the strength of the absorption near the edge is uncertain. Where that absorption is strong, the index is uncertain too, even at long wavelengths. In a magnet one shift for all transitions is crude, and those within an ion's own shell, which colour many such crystals, are missing. r²SCAN misplaces the f levels of La, so the transitions from or to them are unreliable.", "A weaker band lies below the main absorption, and the onset at 1 per μm may be either's.", "The remaining notes are on the crystal's structure and ground state.", "Without a U, the gap in r²SCAN of a compound with moments on an open d shell can be several times too narrow."]}, "run_times": {"this_property": ["HSE06 single point with band energies (38 atoms, 18 k-points, bands at 8 k-points, spin-polarised): 2.3 min on 32 vCPUs (AMD EPYC).", "r²SCAN single point with independent-particle optics, 2 runs (38 atoms, 72 k-points, spin-polarised): 2.7 min (1 k-point for the optics, 104 empty bands) and 77 min (171 empty bands) on 16 vCPUs (AMD EPYC).", "Together these used 23 vCPU-hours."]}}